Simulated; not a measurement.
{"formula": "MgVO3", "space_group": "Pnma", "property": "lattice thermal conductivity", "of": {"temperature_K": 300}, "method": {"name": "the phonons' Boltzmann equation with three-phonon, four-phonon and isotope scattering but none by spins, and wave-like tunnelling between branches, on forces from r²SCAN+U", "program": "The DFT code, phono3py 4.13 and FourPhonon 1.3, with our own scripts for the force constants", "known_error": "Our test against measurement left out runs that failed such a check."}, "notes": ["The crystal is taken as perfectly ordered, and any mixing of its elements on one kind of site, as in a solid solution, would usually lower the conductivity, and greatly if their masses differ widely.", "The forces are those of the antiferromagnetic state that was calculated, at 0 K. Heat that the spins carry is left out, and so is their scattering of phonons. That scattering would lower the lattice's part, above all where the spins are disordered. In our test at 300 K, MnF₂, MnO and MnTe, and NiO and Fe₂O₃ with a U, came out at 0.7 to 1.4 times their measured conductivities, but Cr₂O₃ at 3.4 times.", "An element's sites are numbered in the order in which the structure lists them.", "Wavevectors q are in the reciprocal axes of the conventional cell.", "The remaining notes are on the crystal's structure and ground state.", "r²SCAN+U can choose the wrong magnetic order, or give one to a crystal that really has none.", "A U can give moments to a compound with one d electron that really has none, as it does the metal SrVO₃, and VO₂, whose ions really pair."], "caution": "Some of these results are doubtful; see the notes after them.", "values": {"conductivity_W_per_m_K": null}, "structure": {"cell": {"a": 5.155, "b": 7.388, "c": 5.002}, "sites": [["Mg", "4c", 0.0567, 0.25, 0.4918], ["V", "4a", 0, 0, 0], ["O", "4c", 0.4417, 0.25, 0.6224], ["O", "8d", 0.1979, 0.5642, 0.6754]], "relaxed_in": "r²SCAN+U (U = 1 eV on V)", "starting_structure": "a calculated one from the Alexandria database"}, "ground_state": {"method": "r²SCAN+U", "program": "dft", "energy_above_hull_meV_per_atom": 79, "magnetic_order": "antiferromagnetic"}, "notes_on_the_results": {"notes": ["The conductivity isn't settled, since the fitted force constants miss the cubic forces by 29.3%, where the limit is 25%. That is a failure of the fit, which in a magnet or a metal can come of the electrons changing their state as the atoms move.", "The solution itself came to 4.71 W/(m K), as a mean over directions. That and the figures below may be far off, and count as no values. The force constants were fitted to the forces in 68 randomly displaced supercells, with Born charges found by perturbation theory with PBEsol+U, on the crystal as relaxed in that, with a U of 2.4 eV on V.", "By direction, the solution came to 4.86 W/(m K) in the plane of a and b, and 4.41 along c.", "The heat capacity is 3.27 MJ/(m³ K). In displacements as large as classical thermal motion's, the cubic forces are 15% of the harmonic ones. The strongest bonds set that figure, which says little of a loosely held atom. Over all the modes, most of which carry little heat, the phonons' widths are on average 3.6% of their frequencies. Four-phonon collisions make 12% of the scattering of those that carry the heat.", "Half of the heat is carried by phonons below 103 cm⁻¹, and nine tenths below 321, in a spectrum that reaches 764. Half is carried by free paths of over 8.7 nm, in modes that hold 0.85% of the heat capacity. Half is carried by phonons that are faster than 4.1 km/s, and half by those that live longer than 2.1 ps. These medians follow whichever modes still carry the heat, so more scattering can raise them.", "By frequency, in steps of 50 cm⁻¹ from zero, the shares of the heat are 15, 34, 19, 8, 6, 7, 5 and 3%, with 5% above 400. By branch, counted from the lowest at each wavevector, the first 6 carry 17, 21, 8, 18, 2 and 2%, and the other 54 together 32%.", "These are the 8 modes with the largest shares of the heat on this mesh of 315 wavevectors, each with its number of equivalent wavevectors, its frequency, speed and lifetime, and their joint share: branch 2 at q = (0, 1/5, 0), ×2, 44 cm⁻¹, 4.7 km/s, 40 ps, 6.6%; branch 4 at q = (1/7, 0, 0), ×2, 92 cm⁻¹, 9.4 km/s, 7.2 ps, 4.8%; branch 4 at q = (0, 0, 1/9), ×2, 64 cm⁻¹, 8.3 km/s, 11 ps, 4.3%; branch 3 at q = (0, 1/5, 0), ×2, 77 cm⁻¹, 8.3 km/s, 6.5 ps, 3.3%; branch 1 at q = (0, 0, 1/9), ×2, 36 cm⁻¹, 4.8 km/s, 25 ps, 3.2%; branch 4 at q = (1/7, 0, 1/9), ×4, 112 cm⁻¹, 8.6 km/s, 3.1 ps, 2.7%; branch 1 at q = (1/7, 1/5, 1/9), ×8, 70 cm⁻¹, 4.3 km/s, 6.3 ps, 2.5%; branch 4 at q = (0, 1/5, 1/9), ×4, 96 cm⁻¹, 7.1 km/s, 3.6 ps, 2.1%. The modes nearest Γ also stand for the longer waves that the mesh misses, so their shares, and those of the lowest frequencies, depend on the mesh.", "It would be 12% higher without four-phonon scattering, 1% higher with one isotope of each element, and 2% lower by relaxation times, which treat every collision as resisting the flow. Tunnelling between modes gives 21% of it, or 0.99 W/(m K), which is left out of the shares of the heat above. Our own correction for the longest sound waves, which phono3py's mesh samples poorly, gives 13% of the conductivity. In grains of 100 nm, whose walls scatter every phonon, it is 3.93 W/(m K), or 83% as much. That includes 0.99 W/(m K) of tunnelling, which was calculated again with the walls' scattering added to the modes' widths. Of the heat in those grains, tunnelling aside, half is carried below 120 cm⁻¹ and nine tenths below 347, and the lowest three branches carry 41%. With tunnelling, the conductivity within such a grain is 4.18 W/(m K) along a, 3.90 along b and 3.69 along c. Tunnelling isn't calculated again for the mean values without four-phonon scattering and with one isotope of each element, but is held at 0.99 W/(m K).", "By the fitted force constants, the lowest optical mode at Γ is 11 cm⁻¹, with 66% of its kinetic energy on O (64% on O2) and 26% on Mg; and the lowest mode of the waves that double the cell, at q = (1/2, 0, 1/2), is 68 cm⁻¹, moving the atoms mostly along b, with 39% of its kinetic energy on Mg, 34% on O (30% on O2) and 27% on V. Under 40 cm⁻¹ the fit can be off by tens of cm⁻¹, and can hide a weak instability. A mode can be low because its atoms are heavy, so these shares needn't show which atom is held most loosely.", "In its harmonic spectrum, by frozen waves, a mode at Γ or on the zone's boundary is too soft, beside the calculation's noise, to be sure of its frequency or that it's real.", "The remaining notes are on the crystal's structure and ground state.", "The crystal lies 79 meV per atom above another structure of this formula, one from the Materials Project in space group Cmcm."]}, "run_times": {"this_property": ["Drawing of randomly displaced supercells: 2 s on 4 vCPUs (Intel Xeon).", "r²SCAN+U single point, 74 runs (spin-polarised): from 20 s (60 atoms, 12 k-points) to 8.9 min (100 atoms, 12 k-points) on 16 vCPUs, summing to 2.0 h.", "PBEsol+U single point, 4 runs (20 atoms, spin-polarised): from 7 s (36 k-points, light settings) to 15 s (75 k-points) on 4 vCPUs (Intel Xeon), summing to 43 s.", "PBEsol+U single point, 2 runs (20 atoms, spin-polarised): 7 s (192 k-points) and 20 s (256 k-points) on 16 vCPUs.", "PBEsol+U search for the lowest filling of the orbitals, 2 runs (20 atoms, 18 k-points, spin-polarised, light settings): 7 to 66 s each on 4 vCPUs (Intel Xeon).", "PBEsol+U relaxation (20 atoms, 96 k-points, spin-polarised, 6 steps): 20 s on 16 vCPUs (Intel Xeon).", "PBEsol+U single point with band energies, 3 runs (20 atoms, 192 k-points, spin-polarised): from 10 s (bands at 19 k-points) to 26 s (bands at 177 k-points) on 16 vCPUs (Intel Xeon), summing to 56 s.", "PBEsol+U DFPT permittivity and Born charges with their ground state (20 atoms, 192 k-points, further k-points of its own for the field's response, spin-polarised): 1.7 min on 16 vCPUs (Intel Xeon).", "phono3py and FourPhonon, phonon Boltzmann transport with three-phonon scattering and randomly sampled four-phonon processes, after a fit of force constants to given forces (20 atoms, 315 three-phonon q-points): 4.6 min on 16 vCPUs (Intel Xeon).", "Together these used 35 vCPU-hours."]}}